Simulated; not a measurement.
{"formula": "Ti5Re4Rh", "space_group": "P4/mmm", "property": "Bader charges", "method": {"name": "r²SCAN, with Bader's analysis of the density", "program": "our DFT code", "known_error": "In our tests on over 100 crystals, our DFT code's and VASP's mean charges of an element differed by 0.01 e in the median, and by about 0.3 e at most, in perchlorates, where our DFT code's match a calculation with all the electrons."}, "notes": ["Sites are numbered by element in the order of the structure's list, and are given only where an element's atoms differ by 0.05 e or more.", "A Bader charge is not an oxidation state: in a salt it's usually smaller, and in an alloy it also counts how the atoms share the space.", "Our own script averages the atoms' charges, and gives any maximum of the density on a bond between two like atoms of a non-metal or metalloid to those atoms.", "Electrons between the atoms, as in an electride, count as an atom's unless the density has a maximum there.", "The values leave out spin–orbit coupling."], "values": {"mean_charges_e": {"Ti": 1.37, "Re": -1.38, "Rh": -1.34}, "charges_of_unlike_sites_e": {"Ti1": 1.34, "Ti2": 1.36, "Ti3": 1.41, "Re1": -1.34, "Re2": -1.42}, "mean_basin_volumes_Å3": {"Ti": 9.1, "Re": 20.9, "Rh": 20.1}}, "structure": {"cell": {"a": 3.099, "c": 15.533}, "sites": [["Ti", "1a", 0, 0, 0], ["Ti", "2g", 0, 0, 0.2006], ["Ti", "2g", 0, 0, 0.3973], ["Re", "2h", 0.5, 0.5, 0.0998], ["Re", "2h", 0.5, 0.5, 0.3015], ["Rh", "1d", 0.5, 0.5, 0.5]], "relaxed_in": "r²SCAN", "starting_structure": "a calculated one from the Open Quantum Materials Database"}, "ground_state": {"method": "r²SCAN", "program": "our DFT code", "energy_above_hull_meV_per_atom": 28, "magnetic_order": "none"}, "run_times": {"this_property": ["Our DFT code, r²SCAN single point with Bader charges (10 atoms, 576 k-points): 54 s on 4 vCPUs (Intel Xeon)."]}}